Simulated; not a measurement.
{"formula": "Ba4YMg5", "space_group": "P4/mmm", "property": "electric field gradients and quadrupole couplings", "method": {"name": "r²SCAN", "program": "dft", "known_error": "In our tests on 74 crystals, none a known magnet or with a U, 83 quadrupole couplings lay typically 10% from the measured ones, but small ones can be far off, and in four salts with nearly degenerate d orbitals Fe's Mössbauer splittings were mostly 1.6 to 3 times too large."}, "notes": ["The gradients are for atoms at rest. Vzz is the tensor's principal value of largest size. A coupling is the size of eQVzz/h, for the isotope's tabulated quadrupole moment Q (Stone, IAEA, INDC(NDS)-0833, 2021). A site's number counts its element's sites in the structure's order.", "The gradients are those of the magnetic state, whose order, uneven filling of the orbitals or slight distortion can give a site a gradient or an asymmetry that the structure's symmetry forbids. Where it makes a site's atoms differ, the largest is given. An NQR line leaves out the hyperfine field of that order, which would split it."], "caution": "Some of these results are doubtful; see the notes after them.", "structure": {"cell": {"a": 4.176, "c": 22.024}, "sites": [["Ba", "2g", 0, 0, 0.1833], ["Ba", "2g", 0, 0, 0.395], ["Y", "1a", 0, 0, 0], ["Mg", "1d", 0.5, 0.5, 0.5], ["Mg", "2h", 0.5, 0.5, 0.074], ["Mg", "2h", 0.5, 0.5, 0.2899]], "relaxed_in": "r²SCAN", "starting_structure": "a calculated one from the Alexandria database"}, "values": {"sites": {"Ba1": {"Vzz_1e21_V_per_m2": -3.92, "asymmetry": 0.0, "isotope": "137Ba", "quadrupole_coupling_size_MHz": 22.4, "highest_NQR_line_MHz": 11.2}, "Ba2": {"Vzz_1e21_V_per_m2": -3.94, "asymmetry": 0.0, "isotope": "137Ba", "quadrupole_coupling_size_MHz": 22.5, "highest_NQR_line_MHz": 11.3}, "Y": {"Vzz_1e21_V_per_m2": 6.2, "asymmetry": 0.0}, "Mg1": {"Vzz_1e21_V_per_m2": 0.05, "asymmetry": 0.0, "Vzz_axis": "along c", "isotope": "25Mg", "quadrupole_coupling_size_MHz": 0.256, "highest_NQR_line_MHz": 0.077}, "Mg2": {"Vzz_1e21_V_per_m2": 0.07, "asymmetry": 0.0, "Vzz_axis": "along c (towards a neighbouring Mg)", "isotope": "25Mg", "quadrupole_coupling_size_MHz": 0.351, "highest_NQR_line_MHz": 0.105}, "Mg3": {"Vzz_1e21_V_per_m2": -0.05, "asymmetry": 0.0, "Vzz_axis": "along c", "isotope": "25Mg", "quadrupole_coupling_size_MHz": 0.23, "highest_NQR_line_MHz": 0.069}}}, "ground_state": {"method": "r²SCAN", "program": "dft", "energy_above_hull_meV_per_atom": 41, "magnetic_order": "ferromagnetic", "kind_of_order_is_decided_in_this_method": false}, "notes_on_the_results": {"notes": ["At Mg1, a coarser mesh of k-points changes the gradient by 24%.", "At Mg3, a coarser mesh of k-points changes the gradient by 19%.", "At Ba1, Ba2 and Y, a coarser mesh of k-points may change the gradient by up to a quarter, or by 0.04 × 10²¹ V/m² where it is small.", "The remaining notes are on the crystal's structure and ground state.", "The magnetic order is undecided, since no order with opposed spins was tried. DFT often gives a metal weak moments that the real one lacks, so this one's may not be real."]}, "run_times": {"this_property": ["r²SCAN single point with electric field gradients, 2 runs (10 atoms, spin-polarised): 46 s (484 k-points) and 66 s (1,024 k-points) on 16 vCPUs (AMD EPYC)."]}}